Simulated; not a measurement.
{"formula": "La2Hf2O7", "space_group": "Fd-3m", "property": "relaxed structure and ground state", "method": {"name": "rev-vdW-DF2", "program": "VASP 6.6.1", "in_general": "The crystal is relaxed with density functional theory in VASP, a plane-wave PAW code, using rev-vdW-DF2, a nonlocal van der Waals functional, with spin. DFT starts from a learned potential's guess (PET-MAD or PET-OMat) where that lies near the starting structure, and from the starting structure too where the guess goes far. A few collinear magnetic orders are tried wherever a moment survives, and the relaxation keeps the starting symmetry unless such an order lowers it. All this is at 0 K, for perfectly ordered crystals, without zero-point energy, spin–orbit coupling or a Hubbard U. VASP gives the energies, forces and stresses, and our own optimiser moves the atoms and the cell, with the stress corrected for the finite cutoff."}, "structure": {"origin_choice": 2, "cell": {"a": 10.773}, "sites": [["La", "16c", 0, 0, 0], ["Hf", "16d", 0.5, 0.5, 0.5], ["O", "8a", 0.125, 0.125, 0.125], ["O", "48f", 0.4191, 0.125, 0.125]], "relaxed_in": "rev-vdW-DF2", "starting_structure": "a calculated one from the Materials Project", "before_relaxation": {"space_group": "Fd-3m", "origin_choice": 2, "cell": {"a": 10.739}, "sites": [["La", "16c", 0, 0, 0], ["Hf", "16d", 0.5, 0.5, 0.5], ["O", "8a", 0.125, 0.125, 0.125], ["O", "48f", 0.4205, 0.125, 0.125]]}}, "values": {"volume_Å3_per_atom": 14.21, "density_g_per_cm3": 7.93, "formation_energy_eV_per_atom": -3.735, "band_gap_eV": 4.22, "least_direct_gap_eV": 4.29, "magnetic_order": "none"}, "notes_on_the_results": {"notes": ["Relaxed La₂Hf₂O₇: space group Fd-3m, 22 atoms in the primitive cell, 14.21 Å³ per atom, 7.93 g/cm³", "Neighbours: La has 8 O (2 at 2.33 and 6 at 2.64 Å, the nearest two 180° apart). Hf has 6 O at 2.09 Å [HfO₆ octahedron, angles 83 to 97°]. O1 has 4 La at 2.33 Å. O2 has 2 Hf at 2.09 Å (131° apart) and 2 La at 2.64 Å. The shortest La–La distance is 3.81 Å, La–Hf 3.81 Å and Hf–Hf 3.81 Å.", "Formation energy: −3.735 eV per atom, from double hcp La (space group P6_3/mmc), hcp Hf (space group P6_3/mmc) and O₂ molecules.", "Magnetism: no moments survive from a start with parallel spins.", "Band gap (rev-vdW-DF2): 4.22 eV, indirect, from Γ to a point near k = (0.89, 0, 0). The least direct gap is 4.29 eV, at X. Here k is in the reciprocal axes of the conventional cell."]}, "run_times": {"this_calculation": ["The learned potential PET-MAD, first guess at the structure, which DFT may not use (22 atoms): 8 s on 4 vCPUs (AMD EPYC).", "VASP, rev-vdW-DF2 single point, 2 runs (22 atoms): 1.7 min (16 k-points, spin-polarised, light settings) and 1.7 min (4×4×4 k-mesh) on 32 vCPUs.", "The learned potential PET-OMat, finite-difference Hessian to precondition DFT's relaxation (22 atoms): 11 s on 4 vCPUs (AMD EPYC).", "VASP, rev-vdW-DF2 relaxation (22 atoms, 16 k-points, 3 steps): 2.8 min on 32 vCPUs (AMD EPYC).", "VASP, rev-vdW-DF2 single point with band energies (22 atoms, 3×3×3 k-mesh, bands at 31 k-points): 7.8 min on 32 vCPUs (AMD EPYC).", "Together these used 7.5 vCPU-hours."]}}